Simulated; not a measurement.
{"series": "Ru through openings in monolayer 1H-TaS₂", "what_changes": "the opening", "about": "These values are gathered from the members' own records, and the series may have further members that aren't given here. A pair of members is compared in the methods that have both. The methods disagree on it if two put it in opposite orders, each by more than any stated margin, and it's otherwise too close to tell if one is within that margin. Signs are counted likewise. A percentage is null where the mean size is within the margin. Agreement between methods doesn't show that they're right.", "quantities": [{"quantity": "the barrier for one neutral atom to pass through, from where it lands on the upper face (0 where it falls into the opening; a low one can hide a deep trap, as it leaves out the energy to get away), in eV", "methods_and_checks": ["Plane-wave PAW DFT in our DFT code, on a neutral, free-standing sheet. r²SCAN+rVV10 (in TaS₂ and NbS₂, rev-vdW-DF2) relaxed the minima and paths, which the learned potential PET-MAD-S 1.6 proposed, and the other functionals are single points at its structures. The barriers are unchecked, as we found no measured one for a metal's passage through a known opening. Against related measurements, mostly on supported sheets or bulk crystals, r²SCAN+rVV10 missed two of our marks. Taking a top under the free atom's energy plus 0.3 eV as passable, it gave 4 of 5 reported outcomes (3 of them inferred with DFT's help), but not the only one that was blocked, Au at bilayer silica. For K on graphene it gave a binding 46% (0.46 eV) stronger, and a height just over 7% lower, than those on graphite, against marks of 25% and 7%. It met our marks on 6 bond lengths in graphene's holes (1.2% off on average; 4 are EXAFS fits of N-doped carbon powders) and on adatoms' sites and magnetism (5 of 6 right, but not Co's site). The search can miss a lower path or minimum. A second one, with other random starts and twice the effort, moved 5 of 58 random cases' barriers by over 0.1 eV: one down by 0.4 eV (53%), and four up by 8 to 14%. Another learned potential led DFT to a barrier over 0.1 eV lower in 2 of 27 (by 4 to 5%), and to such a deeper minimum in 1 of 28 (by 7% of its binding). Cells about twice as large moved 10 barriers by 0.05 eV on average (1.5% of their mean, but 45% of the smallest), and their binding energies by up to 7%, though the cases that depend most on the k-mesh weren't among them. In 4 cases VASP, on the same structures, differed by up to 0.02 eV in the barrier (at most 8%) and up to 0.13 eV in the binding energy (29% of that one)."], "members": [{"member": "O in place of one S of the upper face", "note": "From above the atom can stop at a height of 1.7 Å, but a way that never rises more than 0.1 eV above that leads on to a minimum that is 0.29 eV lower, in rev-vdW-DF2 on the coarser k-mesh. So that minimum is taken as the landing. A trap lies on the path, out of which the atom has to climb about 3.0 eV in rev-vdW-DF2, more than the barrier from above. On the way from below the atom meets a trap, out of which it has to climb about 3.6 eV in rev-vdW-DF2, more than the barrier from that side.", "rev-vdW-DF2": 2.29, "r²SCAN+rVV10": 2.42, "RPBE": 2.28}, {"member": "no defect", "note": "A trap lies on the path, out of which the atom has to climb about 2.9 eV in rev-vdW-DF2, more than the barrier from above.", "rev-vdW-DF2": 2.12, "r²SCAN+rVV10": 2.41, "RPBE": 2.24}, {"member": "one S vacancy in the upper face", "note": "A trap lies on the path, out of which the atom has to climb about 2.2 eV in rev-vdW-DF2, more than the barrier from above. On the way from below the atom meets a trap, out of which it has to climb about 2.2 eV in rev-vdW-DF2, more than the barrier from that side.", "rev-vdW-DF2": 1.96, "r²SCAN+rVV10": 1.92, "RPBE": 1.94}, {"member": "one Ta vacancy", "note": "From above the atom relaxes as far as it does from below, so no barrier was found on the way in. What holds it back is the depth of its minimum. Another drop stopped further out, at a height of 2.2 Å and 5.0 eV higher in rev-vdW-DF2, and the hop in from there wasn't climbed. In rev-vdW-DF2 the opening holds the atom 6.3 eV more tightly than the perfect sheet does, so getting away costs more than passing.", "rev-vdW-DF2": 0.0}, {"member": "two S vacancies, one in each face and as close as they can be", "rev-vdW-DF2": 2.09, "r²SCAN+rVV10": 2.19, "RPBE": 2.29}], "agreement": {"margin": 0.1, "all methods": {"on_each_member's_sign": {"agree": 4, "disagree": 0}, "on_each_pair's_order": {"agree": 3, "disagree": 0, "too_close_to_tell": 3}}, "r²SCAN+rVV10 against rev-vdW-DF2": {"on_each_member's_sign": {"agree": 4, "disagree": 0}, "on_each_pair's_order": {"agree": 4, "disagree": 0, "too_close_to_tell": 2}, "mean_difference": 0.12, "mean_absolute_difference_as_percent_of_the_mean_size": 6.6, "mean_absolute_difference_in_changes_between_members_as_percent_of_their_mean_size": 100.0}, "RPBE against rev-vdW-DF2": {"on_each_member's_sign": {"agree": 4, "disagree": 0}, "on_each_pair's_order": {"agree": 3, "disagree": 0, "too_close_to_tell": 3}, "mean_difference": 0.0725, "mean_absolute_difference_as_percent_of_the_mean_size": 4.1, "mean_absolute_difference_in_changes_between_members_as_percent_of_their_mean_size": 77.5}}}, {"quantity": "the atom's binding energy in the deepest minimum that was found at the opening with the sheet's atoms in their places, from the free atom (positive where it binds), in eV", "methods_and_checks": ["Plane-wave PAW DFT in our DFT code, on a neutral, free-standing sheet. r²SCAN+rVV10 (in TaS₂ and NbS₂, rev-vdW-DF2) relaxed the minima and paths, which the learned potential PET-MAD-S 1.6 proposed, and the other functionals are single points at its structures. The barriers are unchecked, as we found no measured one for a metal's passage through a known opening. Against related measurements, mostly on supported sheets or bulk crystals, r²SCAN+rVV10 missed two of our marks. Taking a top under the free atom's energy plus 0.3 eV as passable, it gave 4 of 5 reported outcomes (3 of them inferred with DFT's help), but not the only one that was blocked, Au at bilayer silica. For K on graphene it gave a binding 46% (0.46 eV) stronger, and a height just over 7% lower, than those on graphite, against marks of 25% and 7%. It met our marks on 6 bond lengths in graphene's holes (1.2% off on average; 4 are EXAFS fits of N-doped carbon powders) and on adatoms' sites and magnetism (5 of 6 right, but not Co's site). The search can miss a lower path or minimum. A second one, with other random starts and twice the effort, moved 5 of 58 random cases' barriers by over 0.1 eV: one down by 0.4 eV (53%), and four up by 8 to 14%. Another learned potential led DFT to a barrier over 0.1 eV lower in 2 of 27 (by 4 to 5%), and to such a deeper minimum in 1 of 28 (by 7% of its binding). Cells about twice as large moved 10 barriers by 0.05 eV on average (1.5% of their mean, but 45% of the smallest), and their binding energies by up to 7%, though the cases that depend most on the k-mesh weren't among them. In 4 cases VASP, on the same structures, differed by up to 0.02 eV in the barrier (at most 8%) and up to 0.13 eV in the binding energy (29% of that one)."], "members": [{"member": "O in place of one S of the upper face", "rev-vdW-DF2": 6.56, "r²SCAN+rVV10": 5.91, "RPBE": 5.37}, {"member": "no defect", "rev-vdW-DF2": 6.06, "r²SCAN+rVV10": 5.17, "RPBE": 4.89}, {"member": "one S vacancy in the upper face", "rev-vdW-DF2": 5.77, "r²SCAN+rVV10": 5.26, "RPBE": 4.55}, {"member": "one Ta vacancy", "rev-vdW-DF2": 11.64, "r²SCAN+rVV10": 11.39, "RPBE": 10.48}, {"member": "two S vacancies, one in each face and as close as they can be", "rev-vdW-DF2": 7.36, "r²SCAN+rVV10": 6.96, "RPBE": 6.07}], "agreement": {"margin": 0.1, "all methods": {"on_each_member's_sign": {"agree": 5, "disagree": 0}, "on_each_pair's_order": {"agree": 9, "disagree": 0, "too_close_to_tell": 1}}, "r²SCAN+rVV10 against rev-vdW-DF2": {"on_each_member's_sign": {"agree": 5, "disagree": 0}, "on_each_pair's_order": {"agree": 9, "disagree": 0, "too_close_to_tell": 1}, "mean_difference": -0.54, "mean_absolute_difference_as_percent_of_the_mean_size": 7.2, "mean_absolute_difference_in_changes_between_members_as_percent_of_their_mean_size": 11.7}, "RPBE against rev-vdW-DF2": {"on_each_member's_sign": {"agree": 5, "disagree": 0}, "on_each_pair's_order": {"agree": 10, "disagree": 0}, "mean_difference": -1.21, "mean_absolute_difference_as_percent_of_the_mean_size": 16.1, "mean_absolute_difference_in_changes_between_members_as_percent_of_their_mean_size": 2.4}}}]}